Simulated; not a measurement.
{"material": "amorphous Si₄₆Al₄₁Y₁₃ oxide", "family": "silicate, aluminate and oxynitride glasses", "design": {"Al": 41, "Mg": 0, "Sr": 0, "La": 0, "Y": 13, "Sc": 0, "Ta": 0, "Ti": 0, "nitrogen": 0}, "nominal_atomic_percent": {"Si": 16.85, "Al": 15.02, "Y": 4.76, "O": 63.37}, "method": "A learned potential (a NEP fitted to r²SCAN) cooled 16 melts of about 399 atoms from 3686 K at 7 K/ps in LAMMPS. Anions were kept from pairing in the melts, and any percentage of N in the name is of the anions. The densities and neighbours are the potential's, at 300 K, over the 16 that stayed amorphous. The mean coordination counts the anions around a cation, which lie within 2.4 Å of Al, 2.1 Å of Si and 3 Å of Y. The neighbours are counted in the same way. The rest are means over small cells, which the potential quenched faster. r²SCAN in the DFT code relaxed the atoms without spin, in a cell whose volume the potential had set, and HSE06 was run on the result. A gap lies between a cell's highest filled and lowest empty levels at Γ, so tail and defect states count. The formation energy is from the elements' crystals and O₂ and N₂ molecules, with no correction. The quench is many orders of magnitude faster than any real melt's, and the glass has no hydrogen or pores, so a deposited film may be denser or lighter. This composition may crystallise or unmix when it is really melted.", "check_against_measurements": {"summary": "This method's density was compared with 56 measurements on bulk silicate, aluminate and oxynitride glasses, of which 23 were new after the potential's last refit. It was 4% low on average and 11% low at worst, in the only glass with Ta, and a change between two glasses was off by 3.7% (root mean square). Only one glass had Ti, and every one with nitrogen also had Mg, Sr, Sc, Y or La. The number density is the same quantity over the known mean mass, so it has the same errors. No deposited film was compared, and nor was any gap, formation energy or coordination number.", "properties": {"density": {"bar": "met", "least_change_taken_as_resolved": "8%"}, "number density": {"bar": "met", "least_change_taken_as_resolved": "8%"}}}, "density_g_per_cm3": {"mean": 2.832, "standard_error": 0.01}, "atoms_per_nm3": {"mean": 73.664, "standard_error": 0.267}, "mean_coordination": {"mean": 4.428, "standard_error": 0.01}, "formation_energy_ev_per_atom": {"mean": -3.108, "standard_error": 0.007}, "r2scan_gap_ev": {"mean": 4.69, "standard_error": 0.1}, "hse06_gap_ev": {"mean": 5.778, "standard_error": 0.107}, "each_glass_density_g_per_cm3": [2.761, 2.871, 2.848, 2.888, 2.828, 2.826, 2.815, 2.81, 2.82, 2.905, 2.864, 2.797, 2.807, 2.784, 2.891, 2.803], "neighbours": {"Al": {"O": {"number": 4.226, "distance_angstrom": 1.797}}, "Si": {"O": {"number": 4.005, "distance_angstrom": 1.632}}, "Y": {"O": {"number": 6.566, "distance_angstrom": 2.394}}}, "small_cells": {"asked": 6, "relaxed": 6, "with_hse06": 6, "whose_relaxation_ended_early": 0, "with_crystalline_order": 0}, "run_times": ["a learned potential's quench at 7 K/ps in LAMMPS, 4 melts to a run, 4 runs (396 to 404 atoms): 4,110 to 4,287 s each on 4 vCPUs (AMD EPYC).", "a learned potential's quench of 6 small cells in LAMMPS (79 atoms): 180 s on 4 vCPUs (AMD EPYC).", "r²SCAN relaxation, 6 runs (79 to 82 atoms): 25 to 108 s each on 16 vCPUs (AMD EPYC, Intel Xeon).", "r²SCAN single point, 6 runs (79 to 82 atoms): 5 to 15 s each on 16 vCPUs (AMD EPYC, Intel Xeon).", "HSE06 single point, 6 runs (79 to 82 atoms): 11 to 28 s each on 16 vCPUs (AMD EPYC, Intel Xeon)."]}